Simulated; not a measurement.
{"series": "Core levels after a step on bare Pt(111): MoO₂Cl₂ dissociates at its bond to L", "what_changes": "which ligand L reacts", "about": "These values are gathered from the members' own records, and the series may have further members that aren't given here. A pair of members is compared in the methods that have both. The methods disagree on it if two put it in opposite orders, each by more than any stated margin, and it's otherwise too close to tell if one is within that margin. Signs are counted likewise. A percentage is null where the mean size is within the margin. Agreement between methods doesn't show that they're right.", "quantities": [{"quantity": "Mo 3d5/2 binding energy from the Fermi level, in eV", "methods_and_checks": ["Plane-wave PAW DFT in VASP 6.6.1, as the difference of total energies with and without a core hole, corrected on a surface for the hole's periodic images. Each functional takes the same structure, which r²SCAN+rVV10 in our DFT code relaxed, mostly from a learned potential's proposal. Each element's binding energies are tied to one measured line, so the functionals' agreement on their size shows little, and it's their changes between members that test them. The runs have a frozen core, and on our test molecules r²SCAN's 2p shifts of Al, Si, P and S were on average 6 to 7% larger than all-electron PySCF's, by up to 0.6 eV, and some metals' were off by as large a share or more. A small shift whose initial- and final-state parts nearly cancel can be off by a larger one. A member with unlike atoms of an element gives the sort that its note names. Unless the quantity names an element, that atom can be of another element from one member to the next, as the one that binds comes first. Outside metals each face has its own zero, its vacuum level, so a change of binding energy between faces includes that of their potentials, and spectra wouldn't show it as it stands. Members can differ in their site and coverage, and their own records have the known errors."], "members": [{"member": "Cl", "note": "3d5/2 of Mo in ClMoO2, bonded to 2 O and Cl, and to 2 Pt of the surface; its own record has a doubt; its sort is unchecked against measurements", "r²SCAN": 229.89, "RPBE": 229.69, "PBEsol": 229.63}, {"member": "O", "note": "3d5/2 of Mo in Cl2MoO, bonded to O and 2 Cl, and to 3 Pt of the surface; its own record has a doubt; its sort is unchecked against measurements", "r²SCAN": 229.57, "RPBE": 229.4, "PBEsol": 229.39}], "agreement": {"margin": 0.1, "all methods": {"on_each_member's_sign": {"agree": 2, "disagree": 0}, "on_each_pair's_order": {"agree": 1, "disagree": 0}}, "RPBE against r²SCAN": {"on_each_member's_sign": {"agree": 2, "disagree": 0}, "on_each_pair's_order": {"agree": 1, "disagree": 0}, "mean_difference": -0.185, "mean_absolute_difference_as_percent_of_the_mean_size": 0.1, "mean_absolute_difference_in_changes_between_members_as_percent_of_their_mean_size": 9.4}, "PBEsol against r²SCAN": {"on_each_member's_sign": {"agree": 2, "disagree": 0}, "on_each_pair's_order": {"agree": 1, "disagree": 0}, "mean_difference": -0.22, "mean_absolute_difference_as_percent_of_the_mean_size": 0.1, "mean_absolute_difference_in_changes_between_members_as_percent_of_their_mean_size": 25.0}}}, {"quantity": "Cl 2p3/2 binding energy from the Fermi level, in eV", "methods_and_checks": ["Plane-wave PAW DFT in VASP 6.6.1, as the difference of total energies with and without a core hole, corrected on a surface for the hole's periodic images. Each functional takes the same structure, which r²SCAN+rVV10 in our DFT code relaxed, mostly from a learned potential's proposal. Each element's binding energies are tied to one measured line, so the functionals' agreement on their size shows little, and it's their changes between members that test them. The runs have a frozen core, and on our test molecules r²SCAN's 2p shifts of Al, Si, P and S were on average 6 to 7% larger than all-electron PySCF's, by up to 0.6 eV, and some metals' were off by as large a share or more. A small shift whose initial- and final-state parts nearly cancel can be off by a larger one. A member with unlike atoms of an element gives the sort that its note names. Unless the quantity names an element, that atom can be of another element from one member to the next, as the one that binds comes first. Outside metals each face has its own zero, its vacuum level, so a change of binding energy between faces includes that of their potentials, and spectra wouldn't show it as it stands. Members can differ in their site and coverage, and their own records have the known errors."], "members": [{"member": "Cl", "note": "2p3/2 of Cl, bonded to 3 Pt of the surface; its own record has a doubt; its sort is unchecked against measurements", "r²SCAN": 198.39, "RPBE": 198.49, "PBEsol": 198.54}, {"member": "O", "note": "2p3/2 of Cl in Cl2MoO, bonded to Mo; its own record has a doubt; its sort is unchecked against measurements", "r²SCAN": 197.89, "RPBE": 197.95, "PBEsol": 197.98}], "agreement": {"margin": 0.1, "all methods": {"on_each_member's_sign": {"agree": 2, "disagree": 0}, "on_each_pair's_order": {"agree": 1, "disagree": 0}}, "RPBE against r²SCAN": {"on_each_member's_sign": {"agree": 2, "disagree": 0}, "on_each_pair's_order": {"agree": 1, "disagree": 0}, "mean_difference": 0.08, "mean_absolute_difference_as_percent_of_the_mean_size": 0.0, "mean_absolute_difference_in_changes_between_members_as_percent_of_their_mean_size": 8.0}, "PBEsol against r²SCAN": {"on_each_member's_sign": {"agree": 2, "disagree": 0}, "on_each_pair's_order": {"agree": 1, "disagree": 0}, "mean_difference": 0.12, "mean_absolute_difference_as_percent_of_the_mean_size": 0.1, "mean_absolute_difference_in_changes_between_members_as_percent_of_their_mean_size": 12.0}}}, {"quantity": "O 1s binding energy from the Fermi level, in eV", "methods_and_checks": ["Plane-wave PAW DFT in VASP 6.6.1, as the difference of total energies with and without a core hole, corrected on a surface for the hole's periodic images. Each functional takes the same structure, which r²SCAN+rVV10 in our DFT code relaxed, mostly from a learned potential's proposal. Each element's binding energies are tied to one measured line, so the functionals' agreement on their size shows little, and it's their changes between members that test them. The runs have a frozen core, and on our test molecules r²SCAN's 2p shifts of Al, Si, P and S were on average 6 to 7% larger than all-electron PySCF's, by up to 0.6 eV, and some metals' were off by as large a share or more. A small shift whose initial- and final-state parts nearly cancel can be off by a larger one. A member with unlike atoms of an element gives the sort that its note names. Unless the quantity names an element, that atom can be of another element from one member to the next, as the one that binds comes first. Outside metals each face has its own zero, its vacuum level, so a change of binding energy between faces includes that of their potentials, and spectra wouldn't show it as it stands. Members can differ in their site and coverage, and their own records have the known errors."], "members": [{"member": "Cl", "note": "1s of O in ClMoO2, bonded to Mo, and to Pt of the surface; its own record has a doubt; its sort is unchecked against measurements", "r²SCAN": 529.78, "RPBE": 529.84, "PBEsol": 529.99}, {"member": "O", "note": "1s of O, bonded to 3 Pt of the surface; its own record has a doubt; its sort is unchecked against measurements", "r²SCAN": 529.88, "RPBE": 530.04, "PBEsol": 530.26}], "agreement": {"margin": 0.1, "all methods": {"on_each_member's_sign": {"agree": 2, "disagree": 0}, "on_each_pair's_order": {"agree": 0, "disagree": 0, "too_close_to_tell": 1}}, "RPBE against r²SCAN": {"on_each_member's_sign": {"agree": 2, "disagree": 0}, "on_each_pair's_order": {"agree": 0, "disagree": 0, "too_close_to_tell": 1}, "mean_difference": 0.11, "mean_absolute_difference_as_percent_of_the_mean_size": 0.0, "mean_absolute_difference_in_changes_between_members_as_percent_of_their_mean_size": 100.0}, "PBEsol against r²SCAN": {"on_each_member's_sign": {"agree": 2, "disagree": 0}, "on_each_pair's_order": {"agree": 0, "disagree": 0, "too_close_to_tell": 1}, "mean_difference": 0.295, "mean_absolute_difference_as_percent_of_the_mean_size": 0.1, "mean_absolute_difference_in_changes_between_members_as_percent_of_their_mean_size": 170.0}}}, {"quantity": "shift from the substrate's own line, of a surface atom that the species has changed, in eV", "methods_and_checks": ["Plane-wave PAW DFT in VASP 6.6.1, as the difference of total energies with and without a core hole, corrected on a surface for the hole's periodic images. Each functional takes the same structure, which r²SCAN+rVV10 in our DFT code relaxed, mostly from a learned potential's proposal. Each element's binding energies are tied to one measured line, so the functionals' agreement on their size shows little, and it's their changes between members that test them. The runs have a frozen core, and on our test molecules r²SCAN's 2p shifts of Al, Si, P and S were on average 6 to 7% larger than all-electron PySCF's, by up to 0.6 eV, and some metals' were off by as large a share or more. A small shift whose initial- and final-state parts nearly cancel can be off by a larger one. A member with unlike atoms of an element gives the sort that its note names. Unless the quantity names an element, that atom can be of another element from one member to the next, as the one that binds comes first. Outside metals each face has its own zero, its vacuum level, so a change of binding energy between faces includes that of their potentials, and spectra wouldn't show it as it stands. Members can differ in their site and coverage, and their own records have the known errors."], "members": [{"member": "Cl", "note": "4f7/2 of surface Pt bonded to 9 Pt, and to O of the species; its own record has a doubt; its sort is unchecked against measurements", "r²SCAN": 0.23, "RPBE": 0.19, "PBEsol": 0.18}, {"member": "O", "note": "4f7/2 of surface Pt bonded to 9 Pt, and to O of the species; its own record has a doubt; its sort is unchecked against measurements", "r²SCAN": 0.23, "RPBE": 0.18, "PBEsol": 0.17}], "agreement": {"margin": 0.1, "all methods": {"on_each_member's_sign": {"agree": 2, "disagree": 0}, "on_each_pair's_order": {"agree": 0, "disagree": 0, "too_close_to_tell": 1}}, "RPBE against r²SCAN": {"on_each_member's_sign": {"agree": 2, "disagree": 0}, "on_each_pair's_order": {"agree": 0, "disagree": 0, "too_close_to_tell": 1}, "mean_difference": -0.045, "mean_absolute_difference_as_percent_of_the_mean_size": 19.6, "mean_absolute_difference_in_changes_between_members_as_percent_of_their_mean_size": null}, "PBEsol against r²SCAN": {"on_each_member's_sign": {"agree": 2, "disagree": 0}, "on_each_pair's_order": {"agree": 0, "disagree": 0, "too_close_to_tell": 1}, "mean_difference": -0.055, "mean_absolute_difference_as_percent_of_the_mean_size": 23.9, "mean_absolute_difference_in_changes_between_members_as_percent_of_their_mean_size": null}}}]}